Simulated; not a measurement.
{"formula": "Ca5P3H", "space_group": "P6_3/mcm", "property": "band gap under pressure", "method": {"name": "r²SCAN, from cells of slightly less and more volume with the shape and atoms relaxed, at 0 K", "program": "dft", "known_error": "In our tests of r²SCAN on nine mostly stiff crystals without moments, the gap's dE/d ln V was on average 1.0 eV from the measured one and its dE/dP 7 meV per GPa, though a soft crystal's error per GPa can be many times that."}, "caution": "Some of these results are doubtful; see the notes after them.", "structure": {"cell": {"a": 8.245, "c": 6.555}, "sites": [["Ca", "4d", "1/3", "2/3", 0], ["Ca", "6g", 0.2492, 0, 0.25], ["P", "6g", 0.6094, 0, 0.25], ["H", "2b", 0, 0, 0]], "relaxed_in": "r²SCAN", "starting_structure": "a calculated one from the Materials Project"}, "values": {"gap_slope_with_pressure_meV_per_GPa": -33.9, "gap_slope_with_log_volume_eV": 1.77, "least_direct_gap_slope_with_log_volume_eV": 1.39, "hydrostatic_bulk_modulus_GPa": 52.2}, "ground_state": {"method": "r²SCAN", "program": "dft", "energy_above_hull_meV_per_atom": 0, "band_gap_eV": 0.99, "magnetic_order": "none"}, "notes_on_the_results": {"notes": ["With 2% less and more volume (steps of 0.02 in ln V), and the shape and atoms relaxed, the pressure changes by +1.09 and −1.00 GPa, which is a bulk modulus of 52.2 GPa. Each 1% of volume changes a by 0.21% and c by 0.57%.", "The r²SCAN gap changes by −36 meV when squeezed and by +35 meV when stretched, so dE/d ln V is 1.77 eV and dE/dP is −33.9 meV per GPa.", "The least direct gap changes by −29 meV when squeezed and by +27 meV when stretched, so its dE/d ln V is 1.39 eV and its dE/dP is −26.7 meV per GPa.", "Its elastic constants didn't settle whether the structure is mechanically stable, and these results are for it with its symmetry kept.", "The remaining notes are on the crystal's structure and ground state.", "At its size, the gap in r²SCAN is typically 20 to 40% too narrow, by our tests, and can be under half the real one."]}, "run_times": {"this_property": ["r²SCAN relaxation in a fixed cell, 5 runs (18 atoms, 150 k-points): from 6 s (1 step) to 10 s (4 steps) on 16 vCPUs (AMD EPYC), summing to 42 s.", "r²SCAN single point with band energies, 3 runs (18 atoms, bands at 30 k-points): from 7 s (80 k-points) to 9 s (36 k-points) on 16 vCPUs (AMD EPYC), summing to 25 s.", "Together these used 18 vCPU-minutes."]}}